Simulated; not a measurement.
{"formula": "KYO2", "space_group": "R-3m", "property": "Seebeck coefficient against doping and temperature", "of": {"carriers": "holes"}, "method": {"name": "Boltzmann equation at a constant relaxation time, on HSE06's bands with spin–orbit coupling, as our own script fitted them to its levels and r²SCAN's", "program": "The DFT code and BoltzTraP2 26.3.1", "known_error": "In our only tests with gaps over 1 eV in r²SCAN, on three oxides and TiCoSb, whose gaps reach 2.2 eV, it fell short of all 14 measured coefficients, typically by a third."}, "notes": ["BoltzTraP2 interpolated the bands from 275 k-points that symmetry leaves distinct, and misses further points near the edges by about 1 meV.", "Each mass is that of one parabolic band with as many holes and the same conductivity or Seebeck coefficient.", "The values without an axis are for grains of all orientations side by side.", "While one sign of carrier conducts, the coefficient depends on how the relaxation time changes with energy, and not on its length. The second set of values has scattering in proportion to the density of states, which in doped crystals missed measurements by more, nearly always falling short, and sometimes had the wrong sign.", "Doping only moves the Fermi level in the static crystal's bands, which is crude at 10²¹ per cm³. Phonon drag and polarons are left out, and whether the crystal can be so doped or so heated isn't calculated.", "The remaining notes are on the crystal's structure and ground state.", "The gap in r²SCAN is typically 20 to 30% too narrow, by our tests."], "caution": "Some of these results are doubtful; see the notes after them.", "values": {"net_doping_per_cm3": [1e+18, 1e+19, 1e+20, 1e+21], "seebeck_coefficient_microvolt_per_K": {"300 K": [704, 507, 325, 180], "600 K": [845, 647, 450, 260], "900 K": [898, 700, 502, 306]}, "seebeck_coefficient_with_scattering_by_density_of_states_microvolt_per_K": {"300 K": [535, 339, 156, 40], "600 K": [706, 508, 312, 142], "900 K": [801, 603, 406, 222]}, "seebeck_coefficient_by_axis_microvolt_per_K": {"a": {"300 K": [700, 503, 321, 178], "600 K": [843, 645, 448, 258], "900 K": [898, 700, 501, 306]}, "c": {"300 K": [735, 538, 353, 195], "600 K": [856, 657, 460, 266], "900 K": [899, 701, 502, 305]}}, "conductivity_over_relaxation_time_1e18_per_ohm_m_s": {"300 K": [0.012, 0.12, 1.2, 10], "600 K": [0.008, 0.08, 0.79, 7.4], "900 K": [0.0063, 0.063, 0.63, 6.1]}, "conductivity_over_relaxation_time_by_axis_1e18_per_ohm_m_s": {"a": {"300 K": [0.016, 0.16, 1.6, 13], "600 K": [0.01, 0.1, 1.0, 9.6], "900 K": [0.0081, 0.081, 0.81, 7.8]}, "c": {"300 K": [0.0043, 0.043, 0.43, 4.2], "600 K": [0.0033, 0.033, 0.33, 3.1], "900 K": [0.0027, 0.027, 0.27, 2.6]}}, "fermi_level_below_the_valence_band_top_eV": {"300 K": [-0.12, -0.06, 0.0, 0.07], "600 K": [-0.35, -0.23, -0.11, 0.01], "900 K": [-0.6, -0.43, -0.25, -0.06]}, "conductivity_mass_in_electron_masses": {"300 K": [2.3, 2.3, 2.4, 2.8], "600 K": [3.5, 3.5, 3.6, 3.8], "900 K": [4.5, 4.5, 4.5, 4.6]}, "seebeck_mass_in_electron_masses": {"300 K": [5.1, 5.2, 5.8, 8.1], "600 K": [7.6, 7.6, 7.7, 7.9], "900 K": [7.6, 7.6, 7.6, 7.7]}, "highest_power_factor_over_relaxation_time_1e10_W_per_m_K2_s": {"300 K": 33, "600 K": 50, "900 K": 57}, "doping_at_that_power_factor_per_cm3": {"300 K": 1e+21, "600 K": 1e+21, "900 K": 1e+21}, "seebeck_coefficient_at_that_power_factor_microvolt_per_K": {"300 K": 180, "600 K": 260, "900 K": 306}, "gap_of_these_bands_eV": 5.59}, "structure": {"cell": {"a": 3.456, "c": 18.581}, "sites": [["K", "3a", 0, 0, 0], ["Y", "3b", 0, 0, 0.5], ["O", "6c", 0, 0, 0.2288]], "relaxed_in": "r²SCAN", "starting_structure": "a calculated one from the Materials Project"}, "ground_state": {"method": "r²SCAN", "program": "dft", "energy_above_hull_meV_per_atom": 0, "magnetic_order": "none"}, "notes_on_the_results": {"notes": ["The bands are r²SCAN's, corrected by a fit to HSE06's own levels at 62 k-points. Near the edges the fit misses a point that is left out of it by about 1 meV, on average.", "The bands have a gap of 5.59 eV, against a gap of 4.53 eV in r²SCAN with spin–orbit coupling.", "Within 0.3 eV of their top, the valence bands have maxima at Γ (one valley), at Γ (one valley, 0.05 eV lower), at a point near k = (0.27, 0.01, 0.96) (6 valleys, 0.08 eV lower) and at Γ (one valley, 0.23 eV lower). Here k is in the reciprocal axes of the conventional cell. Valleys with a barrier of under 15 meV between them count as one.", "The highest power factor is sought among the dopings of 10¹⁷ to 10²¹ per cm³ that give the coefficient the carriers' own sign, and leave the Fermi level within 0.5 eV of the gap. At 300, 600 and 900 K it is still rising at one of those limits."]}, "run_times": {"this_property": ["r²SCAN+SOC single point with band energies, 4 runs (4 atoms, 196 k-points): from 6 s (bands at 11 k-points) to 15 s (bands at 60 k-points) on 4 vCPUs (AMD EPYC), summing to 45 s.", "r²SCAN+SOC single point with band energies (4 atoms, 196 k-points, bands at 178 k-points): 10 s on 16 vCPUs (AMD EPYC).", "Gaussian-process model of a hybrid's correction to the bands, 3 runs: 1 to 2 s each on 4 vCPUs (AMD EPYC), summing to 4 s.", "HSE06+SOC single point with band energies, 2 runs (4 atoms, 100 k-points, light settings): 19 s (bands at 20 k-points) and 30 s (bands at 28 k-points) on 16 vCPUs (AMD EPYC).", "BoltzTraP2, band interpolation and Boltzmann transport (4 atoms, 5 bands, 275 irreducible k-points): 8 s on 4 vCPUs (AMD EPYC).", "BoltzTraP2, band interpolation and search for valleys (4 atoms, 5 bands, 275 irreducible k-points): 5 s on 4 vCPUs (AMD EPYC).", "Together these used 20 vCPU-minutes."]}}